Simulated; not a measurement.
{"material": "amorphous SiO₂/largely crystalline HfO₂ with an oxide layer of 75% Pa and 25% Eu", "family": "dipole layers between amorphous silica and largely crystalline hafnia", "design": {"dopant": "Pa", "codopant": "Eu", "share": 25}, "added_cations_1e14_per_cm2": {"Eu": 1.81, "Pa": 5.44}, "method": "Learned potentials made this structure. NEP89 quenched the two films, and PET-MAD relaxed them, and then, with every mass set to 25 u, melted the middle of the stack at 5000 K, held it at 3200 K for 4.5 ps, cooled it to 1400 K in 9 ps and then to 100 K, and relaxed it. r²SCAN in VASP at 420 eV (PAW, Γ point, dipole correction) then relaxed it for up to 12 steps, towards 0.12 eV/Å. Atoms tagged 0 stayed where the potentials put them, and those tagged 2 moved as one body. A threshold shift is the vacuum step of a blank, which is the same stack with a layer of HfO₂, less this stack's. The learned potential is poor for open 4f shells, so it melted Y in place of Eu, and only the DFT relaxation tells the two apart. There Eu is trivalent, with its 4f electrons held in the core, so their levels are left out of the gap. Our DFT code has no PAW file of Eu, Gd or Yb with 4f in the core, so VASP calculated these cells. The undoped ones are our DFT code's.", "check_against_measurements": "This method missed its check: for six elements, differences between mean shifts were 0.32 V off, where 0.25 was allowed and predicting no change gives 0.44. That supports a large change's direction, and not its size. The other quantities are unchecked. No measured shift was compared for Eu. No measured shift was compared for Pa.", "limits": "There is no silicon channel, gate metal or fixed charge, and the layer was put at the interface by hand. The potentials have no explicit long-range electrostatics. PET-MAD's energies favour large dipoles more than r²SCAN's do, so it probably exaggerates differences between layers. The slab's free faces can set its gap. The melt's height is fixed by an assumed volume for each oxide, which the added thickness mostly repeats.", "note": "This is one small glass. Its step scatters from glass to glass by 0.6 to 1.2 V, depending on the layer, so only the mean of many is a prediction. A state's shares are of its weight inside VASP's PAW spheres, and another division would give other shares.", "zero_of_the_shifts": "The blank only adds HfO₂ to HfO₂, which should shift nothing, yet its vacuum step lies 0.26 ± 0.05 V from that of the stack with no layer, for an unknown cause. So the zero of these shifts is unsure by about that much, and those from the blank were mostly more negative than the measured ones.", "threshold_shift_of_all_cells_V": {"mean": -0.34, "standard_error": 0.055, "cells": 128, "mean_from_the_stack_with_no_layer": -0.075}, "r2SCAN": {"vacuum_step_hafnia_less_silica_eV": -1.033, "slab_gap_eV": 2.779, "highest_filled_state_shares": {"O": 0.94, "Si": 0.0, "Hf": 0.06, "Pa": 0.0, "Eu": 0.0}, "lowest_empty_state_shares": {"O": 0.02, "Si": 0.0, "Hf": 0.0, "Pa": 0.97, "Eu": 0.0}, "threshold_shift_V": -0.89, "largest_force_left_eV_per_angstrom": 0.096, "dopants": {"Eu": {"effective_coordination_number": 6.36, "oxygen_bond_angstrom": 2.366, "share_of_its_oxygens_on_Si": 0.13, "share_of_its_oxygens_on_Hf": 0.8}, "Pa": {"effective_coordination_number": 5.66, "oxygen_bond_angstrom": 2.2, "share_of_its_oxygens_on_Si": 0.38, "share_of_its_oxygens_on_Hf": 0.48}}, "Si_O_Si_bridges": 41, "oxygens_on_one_Si": 14, "O_O_bonds": 0}, "structure_from_the_learned_potentials": {"cell_angstrom": [10.5, 10.5, 30.0], "elements": "O O O O O Si O Si O O O O Si O Si O Si O Si O O O O Si O Si Si Si O Si O O O Si O Si Si O Si Si O O Si O O Si O Si O O O O O O O Si Si O O O O Si O O O O O O Si O O Si O O O O Hf O Hf Hf Hf Hf O O O O O O O Hf O O O O O O Hf O Hf Hf O O O O O O Hf O O O O Hf O Hf O O O Hf O Hf O O O O Hf O O O O O Hf Hf Hf O O Hf Hf O O Hf O Hf Hf Hf O Pa O Eu O O O O O Pa O O O O O O O O Pa O O Pa O Eu Pa Pa", "tags": "11101000101010011001111111101001000111111101001000110011101000000100001011211122222121222121112122121111212211212121222222112212221211111211211211111111111111111111111111", "positions_angstrom": [[4.374, 1.632, 10.565], [2.741, 7.489, 9.867], [7.188, 5.247, 11.844], [7.817, 4.798, 8.13], [0.526, 2.918, 10.014], [1.522, 1.25, 6.38], [5.402, 3.393, 7.873], [4.64, 0.647, 6.511], [6.85, 5.764, 16.089], [2.52, 8.545, 5.559], [3.844, 4.861, 9.851], [1.077, 5.396, 6.86], [4.537, 0.315, 9.642], [9.558, 6.74, 8.091], [8.636, 4.002, 6.974], [9.268, 1.144, 9.362], [10.151, 0.865, 13.407], [3.071, 0.876, 6.265], [10.462, 2.067, 8.733], [5.23, 6.799, 10.647], [8.591, 0.919, 13.902], [7.64, 6.849, 9.78], [6.499, 8.527, 16.452], [8.035, 3.873, 12.254], [7.777, 10.445, 11.218], [1.762, 5.865, 12.612], [6.538, 9.588, 11.773], [1.106, 8.886, 6.277], [6.965, 5.067, 18.583], [4.436, 5.568, 5.878], [0.708, 10.421, 5.817], [9.694, 4.06, 12.301], [4.964, 9.688, 5.877], [10.241, 6.297, 6.672], [1.336, 2.779, 5.774], [7.897, 5.681, 17.39], [3.685, 6.341, 10.58], [7.018, 7.968, 12.006], [4.281, 1.853, 12.188], [8.726, 1.205, 10.902], [3.271, 6.266, 12.147], [9.517, 5.03, 10.066], [2.011, 4.146, 6.406], [0.534, 2.166, 13.91], [1.316, 8.785, 7.903], [4.153, 4.334, 8.358], [5.182, 0.467, 15.653], [5.995, 3.208, 6.349], [0.04, 7.7, 5.894], [4.352, 5.691, 7.499], [1.34, 5.08, 11.238], [7.776, 3.638, 13.844], [7.597, 3.036, 6.243], [9.241, 5.176, 6.005], [3.044, 10.153, 9.528], [0.082, 4.194, 10.899], [6.742, 6.634, 11.078], [9.753, 3.099, 7.715], [6.124, 9.826, 13.33], [5.626, 4.54, 5.484], [3.855, 8.33, 7.798], [4.02, 8.399, 6.169], [4.667, 7.1, 5.432], [5.421, 1.825, 5.745], [1.115, 1.322, 7.924], [5.431, 9.772, 10.57], [2.792, 3.655, 7.759], [5.012, 0.698, 8.095], [2.661, 8.774, 8.821], [3.067, 4.83, 5.364], [5.795, 1.962, 12.783], [8.626, 5.834, 9.06], [1.133, 3.825, 16.181], [0.319, 9.964, 13.764], [2.254, 2.048, 24.634], [5.734, 0.484, 21.051], [2.331, 1.211, 17.697], [3.943, 5.241, 18.597], [7.504, 8.446, 24.207], [2.252, 5.859, 23.112], [0.503, 8.447, 24.21], [0.504, 3.195, 24.209], [7.504, 6.973, 22.819], [9.365, 0.61, 21.008], [0.503, 9.697, 22.625], [4.172, 0.789, 18.628], [0.504, 1.724, 22.82], [5.754, 7.301, 24.633], [0.504, 4.447, 22.627], [1.921, 8.368, 17.178], [9.251, 9.74, 24.581], [2.836, 3.173, 20.426], [2.366, 0.941, 15.755], [9.236, 10.154, 18.729], [9.252, 2.048, 24.633], [9.177, 5.684, 20.898], [4.004, 8.446, 24.211], [7.502, 1.723, 22.819], [4.175, 1.641, 20.45], [5.753, 5.859, 23.111], [1.644, 4.787, 13.827], [2.264, 5.898, 20.994], [7.593, 0.315, 16.642], [8.574, 7.064, 17.784], [2.253, 7.299, 24.636], [3.839, 9.118, 16.951], [5.752, 0.61, 23.109], [9.253, 7.299, 24.635], [5.463, 3.243, 20.35], [2.043, 8.207, 15.175], [4.001, 4.445, 22.628], [0.468, 10.135, 20.088], [7.503, 9.696, 22.624], [0.138, 8.127, 14.49], [4.001, 9.696, 22.626], [0.23, 8.235, 20.148], [2.251, 9.741, 24.584], [2.252, 0.61, 23.11], [0.503, 6.974, 22.82], [9.253, 0.611, 23.108], [5.753, 2.05, 24.634], [5.752, 4.491, 24.586], [6.787, 9.178, 18.89], [10.486, 8.714, 16.572], [7.503, 3.195, 24.21], [4.003, 1.723, 22.821], [2.113, 0.727, 20.923], [4.003, 6.972, 22.823], [7.501, 4.446, 22.626], [2.25, 4.49, 24.587], [7.437, 4.506, 20.482], [9.253, 5.86, 23.111], [5.555, 10.068, 17.487], [9.772, 6.109, 14.846], [9.439, 2.215, 16.021], [2.116, 4.79, 17.663], [4.07, 4.831, 20.511], [9.253, 4.489, 24.583], [0.754, 4.503, 19.148], [7.517, 10.366, 20.281], [5.754, 9.741, 24.583], [0.509, 6.31, 20.114], [8.54, 8.98, 17.186], [4.003, 3.195, 24.211], [1.525, 6.71, 18.177], [6.695, 7.654, 14.559], [0.59, 1.693, 18.7], [3.663, 9.641, 14.604], [8.837, 3.166, 19.859], [4.799, 7.668, 14.35], [7.924, 2.627, 11.201], [4.684, 3.091, 14.975], [5.815, 5.735, 21.027], [2.584, 2.825, 14.459], [1.72, 9.878, 18.459], [10.048, 1.073, 11.803], [3.413, 3.182, 12.521], [7.077, 1.338, 19.034], [8.981, 4.509, 17.077], [6.693, 2.859, 16.706], [3.508, 5.296, 16.116], [0.846, 7.147, 12.891], [5.127, 4.273, 16.748], [8.548, 8.492, 14.897], [3.239, 3.013, 17.488], [9.829, 4.135, 15.021], [3.465, 0.768, 13.11], [0.606, 2.873, 20.605], [6.728, 1.534, 14.674], [8.66, 2.076, 17.908]]}, "structure_after_r2SCAN": {"cell_angstrom": [10.5, 10.5, 30.0], "elements": "O O O O O Si O Si O O O O Si O Si O Si O Si O O O O Si O Si Si Si O Si O O O Si O Si Si O Si Si O O Si O O Si O Si O O O O O O O Si Si O O O O Si O O O O O O Si O O Si O O O O Hf O Hf Hf Hf Hf O O O O O O O Hf O O O O O O Hf O Hf Hf O O O O O O Hf O O O O Hf O Hf O O O Hf O Hf O O O O Hf O O O O O Hf Hf Hf O O Hf Hf O O Hf O Hf Hf Hf O Pa O Eu O O O O O Pa O O O O O O O O Pa O O Pa O Eu Pa Pa", "tags": "11101000101010011001111111101001000111111101001000110011101000000100001011211122222121222121112122121111212211212121222222112212221211111211211211111111111111111111111111", "positions_angstrom": [[4.376, 1.685, 10.559], [2.737, 7.485, 9.857], [7.202, 5.241, 11.802], [7.817, 4.798, 8.13], [0.546, 2.935, 9.999], [1.522, 1.25, 6.38], [5.402, 3.393, 7.873], [4.64, 0.647, 6.511], [6.913, 5.83, 16.003], [2.52, 8.545, 5.559], [3.843, 4.858, 9.852], [1.077, 5.396, 6.86], [4.534, 0.35, 9.648], [9.558, 6.74, 8.091], [8.636, 4.002, 6.974], [9.289, 1.121, 9.346], [10.26, 0.924, 13.38], [3.071, 0.876, 6.265], [10.462, 2.067, 8.733], [5.233, 6.796, 10.61], [8.678, 0.985, 13.815], [7.658, 6.868, 9.778], [6.547, 8.607, 16.4], [8.052, 3.868, 12.212], [7.85, 10.412, 11.208], [1.743, 5.931, 12.574], [6.574, 9.615, 11.765], [1.106, 8.886, 6.277], [7.053, 5.113, 18.458], [4.436, 5.568, 5.878], [0.708, 10.421, 5.817], [9.716, 4.081, 12.281], [4.964, 9.688, 5.877], [10.241, 6.297, 6.672], [1.336, 2.779, 5.774], [7.993, 5.747, 17.276], [3.682, 6.342, 10.567], [7.003, 7.977, 11.984], [4.374, 1.968, 12.179], [8.786, 1.182, 10.895], [3.269, 6.297, 12.139], [9.499, 5.008, 10.056], [2.011, 4.146, 6.406], [0.659, 2.223, 13.869], [1.316, 8.785, 7.903], [4.153, 4.334, 8.358], [5.272, 0.481, 15.623], [5.995, 3.208, 6.349], [0.04, 7.7, 5.894], [4.352, 5.691, 7.499], [1.323, 5.161, 11.185], [7.815, 3.653, 13.807], [7.597, 3.036, 6.243], [9.241, 5.176, 6.005], [3.058, 10.149, 9.543], [0.102, 4.212, 10.873], [6.74, 6.638, 11.056], [9.753, 3.099, 7.715], [6.195, 9.865, 13.328], [5.626, 4.54, 5.484], [3.855, 8.33, 7.798], [4.02, 8.399, 6.169], [4.667, 7.1, 5.432], [5.421, 1.825, 5.745], [1.115, 1.322, 7.924], [5.456, 9.831, 10.582], [2.792, 3.655, 7.759], [5.012, 0.698, 8.095], [2.661, 8.774, 8.821], [3.067, 4.83, 5.364], [5.896, 1.966, 12.746], [8.626, 5.834, 9.06], [1.195, 3.867, 16.102], [0.408, 10.017, 13.774], [2.385, 2.208, 24.505], [5.855, 0.639, 20.938], [2.395, 1.335, 17.651], [4.056, 5.308, 18.437], [7.635, 8.605, 24.078], [2.383, 6.019, 22.983], [0.634, 8.606, 24.081], [0.635, 3.355, 24.08], [7.635, 7.132, 22.69], [9.479, 0.762, 20.902], [0.634, 9.857, 22.496], [4.248, 0.896, 18.552], [0.635, 1.884, 22.691], [5.886, 7.46, 24.504], [0.635, 4.607, 22.498], [1.934, 8.493, 17.158], [9.382, 9.899, 24.452], [2.966, 3.316, 20.271], [2.45, 1.047, 15.726], [9.312, 10.276, 18.663], [9.384, 2.208, 24.504], [9.306, 5.822, 20.784], [4.135, 8.605, 24.082], [7.634, 1.882, 22.69], [4.282, 1.778, 20.358], [5.884, 6.019, 22.982], [1.575, 4.813, 13.754], [2.413, 6.04, 20.869], [7.701, 0.41, 16.564], [8.629, 7.144, 17.692], [2.384, 7.458, 24.507], [3.872, 9.166, 16.949], [5.884, 0.77, 22.98], [9.384, 7.458, 24.506], [5.572, 3.382, 20.252], [2.063, 8.219, 15.182], [4.132, 4.605, 22.499], [0.564, 10.245, 20.021], [7.634, 9.856, 22.495], [0.162, 8.182, 14.493], [4.132, 9.855, 22.497], [0.345, 8.347, 19.991], [2.382, 9.9, 24.455], [2.384, 0.77, 22.981], [0.635, 7.133, 22.692], [9.384, 0.77, 22.979], [5.884, 2.209, 24.505], [5.884, 4.651, 24.457], [6.885, 9.306, 18.801], [10.514, 8.812, 16.551], [7.634, 3.354, 24.081], [4.135, 1.883, 22.692], [2.225, 0.875, 20.803], [4.134, 7.132, 22.694], [7.632, 4.606, 22.498], [2.381, 4.65, 24.458], [7.559, 4.65, 20.379], [9.385, 6.019, 22.982], [5.561, 10.116, 17.43], [9.783, 6.206, 14.789], [9.426, 2.332, 15.872], [2.202, 4.876, 17.538], [4.194, 4.962, 20.39], [9.384, 4.648, 24.454], [0.856, 4.655, 19.026], [7.624, 10.494, 20.192], [5.885, 9.9, 24.454], [0.646, 6.425, 20.01], [8.562, 9.08, 17.162], [4.134, 3.354, 24.082], [1.67, 6.793, 18.078], [6.775, 7.729, 14.528], [0.627, 1.831, 18.562], [3.683, 9.708, 14.547], [8.922, 3.316, 19.74], [4.874, 7.704, 14.334], [7.989, 2.614, 11.167], [4.851, 3.063, 15.005], [5.935, 5.876, 20.896], [2.718, 2.959, 14.474], [1.789, 10.031, 18.401], [10.142, 1.065, 11.76], [3.587, 3.343, 12.57], [7.212, 1.465, 18.956], [9.096, 4.591, 16.958], [6.831, 2.914, 16.622], [3.554, 5.179, 15.902], [0.853, 7.228, 12.861], [5.233, 4.316, 16.713], [8.6, 8.585, 14.868], [3.328, 3.101, 17.399], [9.92, 4.208, 14.896], [3.485, 0.953, 13.116], [0.677, 3.002, 20.524], [6.844, 1.582, 14.682], [8.779, 2.17, 17.822]]}, "run_times": ["melt and quench of 2 cells with the learned potential PET-MAD, 64 runs (170 atoms): 2,748 to 5,863 s each on 4 vCPUs (AMD EPYC, Intel Xeon).", "r²SCAN relaxation in VASP, 128 runs (170 atoms): 1,240 to 6,112 s each on 16 vCPUs (AMD EPYC, Intel Xeon).", "HSE06 single point in VASP, 4 runs (170 atoms): 1,778 to 3,280 s each on 16 vCPUs (AMD EPYC)."]}